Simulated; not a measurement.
{"formula": "Ir2ZnIn", "space_group": "P4/mmm", "property": "electric field gradients and quadrupole couplings", "method": {"name": "r²SCAN", "program": "dft", "known_error": "These runs use's own PAW data, which differ from the ground state's."}, "notes": ["The gradients are for atoms at rest. Vzz is the tensor's principal value of largest size. A coupling is the size of eQVzz/h, for the isotope's tabulated quadrupole moment Q (Stone, IAEA, INDC(NDS)-0833, 2021).", "Spin–orbit coupling is left out, which can move the gradients at and beside Ir and In. In our tests it moved some heavy elements' by next to nothing, and Bi's in Bi₂Se₃ by over half."], "caution": "Some of these results are doubtful; see the notes after them.", "values": {"sites": {"Ir": {"Vzz_1e21_V_per_m2": 0.43, "asymmetry": 0.0, "Vzz_axis": "along c (towards a neighbouring Ir)", "isotope": "191Ir", "quadrupole_coupling_size_MHz": 8.53, "highest_NQR_line_MHz": 4.27}, "Zn": {"Vzz_1e21_V_per_m2": 0.48, "asymmetry": 0.0, "isotope": "67Zn", "quadrupole_coupling_size_MHz": 1.42, "highest_NQR_line_MHz": 0.427}, "In": {"Vzz_1e21_V_per_m2": -0.49, "asymmetry": 0.0, "isotope": "115In", "quadrupole_coupling_size_MHz": 9.17, "highest_NQR_line_MHz": 1.53}}}, "structure": {"cell": {"a": 3.117, "c": 6.219}, "sites": [["Ir", "2g", 0, 0, 0.2317], ["Zn", "1c", 0.5, 0.5, 0], ["In", "1d", 0.5, 0.5, 0.5]], "relaxed_in": "r²SCAN", "starting_structure": "a calculated one from the Alexandria database"}, "ground_state": {"method": "r²SCAN", "program": "dft", "energy_above_hull_meV_per_atom": 51, "magnetic_order": "none"}, "notes_on_the_results": {"notes": ["At Ir, a coarser mesh of k-points changes the gradient by 20%.", "By Löwdin's projections in the DFT code, Ir's d orbitals hold 8.35 electrons, and dxy + dx²−y² − (dxz + dyz)/2 − dz² is +0.01, with z along the axis of Vzz. These counts move charge from anions to cations, so they compare only between sites with like neighbours, and to about 0.03 electron. A positive imbalance makes Vzz more positive, but uneven p orbitals, which aren't counted, often outweigh it.", "The gradient at Ir is less sure than the known error says.", "At Zn and In, a coarser mesh of k-points may change the gradient by up to a quarter, or by 0.04 × 10²¹ V/m² where it is small."]}, "run_times": {"this_property": ["r²SCAN single point with electric field gradients (4 atoms, 16,250 k-points): 59 s on 4 vCPUs (Intel Xeon).", "r²SCAN single point with electric field gradients on a coarser k-mesh as a check (4 atoms, 6,084 k-points): 20 s on 4 vCPUs (Intel Xeon).", "r²SCAN single point (4 atoms, 3,388 k-points): 18 s on 4 vCPUs (AMD EPYC).", "Together these used 6.5 vCPU-minutes."]}}